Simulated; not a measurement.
{"formula": "CsAg2MoBr8", "space_group": "P-1", "property": "relaxed structure and formation energy", "method": {"name": "r²SCAN+U+rVV10 (U = 2.7 eV on Mo)", "program": "dft", "known_error": "On oxides and halides with a U in our tests, it missed measured formation enthalpies by 0.03 eV per atom and volumes by 2% on average. Its competing phases and elements may have used any of our builds. Put on one zero, their energies agreed within 0.13 meV per atom in nine of ten, but about one magnetic run in fifty ended in another state."}, "notes": ["The hull is built from a list of measured and predicted phases of these elements, in the same method. Most of those were relaxed by a learned potential and then loosely by DFT, which in a few left the potential's cell as it was.", "The energies of the metals with a U, and of O₂, F₂ and Cl₂, each have a shift that is fitted to measured formation enthalpies.", "A label such as Br1 counts that element's sites, in the structure's order.", "The formation energy is relative to bcc Cs, fcc Ag, Mo's fitted energy and solid Br₂.", "Our list of phases has no other structure of this formula, so none was compared.", "r²SCAN+U+rVV10 can choose the wrong magnetic order, or give one to a crystal that really has none."], "caution": "Some of these results are doubtful; see the notes after them.", "structure": {"cell": {"a": 6.582, "b": 6.869, "c": 8.974, "alpha": 73.71, "beta": 81.04, "gamma": 88.28}, "sites": [["Cs", "1a", 0, 0, 0], ["Ag", "2i", 0.5715, 0.5063, 0.7821], ["Mo", "1g", 0, 0.5, 0.5], ["Br", "2i", 0.1185, 0.5266, 0.7603], ["Br", "2i", 0.2737, 0.777, 0.338], ["Br", "2i", 0.2729, 0.2214, 0.4747], ["Br", "2i", 0.4887, 0.2318, 0.0555]], "relaxed_in": "r²SCAN+U+rVV10 (U = 2.7 eV on Mo)", "before_relaxation": {"source": "a calculated one from the Alexandria database", "space_group": "P-1", "cell": {"a": 6.714, "b": 7.565, "c": 9.128, "alpha": 75.6, "beta": 82.8, "gamma": 88.33}, "sites": [["Cs", "1a", 0, 0, 0], ["Ag", "2i", 0.4807, 0.5207, 0.8119], ["Mo", "1g", 0, 0.5, 0.5], ["Br", "2i", 0.0718, 0.5087, 0.7677], ["Br", "2i", 0.1751, 0.7993, 0.3937], ["Br", "2i", 0.3278, 0.3305, 0.4636], ["Br", "2i", 0.4891, 0.2207, 0.0334]]}}, "values": {"formation_energy_eV_per_atom": -0.773, "energy_above_hull_meV_per_atom": 62, "band_gap_eV": 0.13, "gap_is_direct": false, "least_direct_gap_eV": 0.2, "density_g_per_cm3": 4.68, "volume_Å3_per_atom": 32.06, "magnetic_order": "ferromagnetic", "kind_of_order_is_decided_in_this_method": true, "net_moment_μB_per_formula_unit": 3.0, "dimensions_of_bonding": 3, "is_polar": false, "nearest_neighbours_Å": {"Ag–Br": 2.59, "Mo–Br": 2.61, "Cs–Br": 3.69}, "neighbours": {"Cs": "10 Br (8 at 3.69 to 3.79 and 2 at 4.37 Å) [2 more Br at 4.61 Å]", "Ag": "5 Br (4 at 2.59 to 2.63 and 1 at 3.01 Å) [AgBr₅ square pyramid; 1 more Br at 3.58 Å]", "Mo": "6 Br (2 at 2.61, 2 at 2.62 and 2 at 2.63 Å) [MoBr₆ octahedron]", "Br1": "1 Mo at 2.63 Å, 1 Ag at 3.01 Å (Mo–Br–Ag 119°) and 2 Cs at 3.69 and 4.37 Å", "Br2": "1 Ag at 2.59 Å, 1 Mo at 2.61 Å (Ag–Br–Mo 84°) and 1 Cs at 3.70 Å", "Br3": "1 Ag at 2.61 Å and 1 Mo at 2.62 Å (Ag–Br–Mo 84°)", "Br4": "2 Ag at 2.60 and 2.63 Å (95° apart) and 2 Cs at 3.70 and 3.79 Å"}, "shortest_distances_of_other_pairs_Å": {"Ag–Mo": 3.49, "Ag–Ag": 3.85}, "lowest_mixture_of_other_formulas": [{"formula": "CsAgBr3", "space_group": "Pm-3m", "share_of_atoms": 0.417, "formation_energy_eV_per_atom": -1.103, "structure_is_from": "the Materials Project"}, {"formula": "MoBr3", "space_group": "R-3", "share_of_atoms": 0.333, "formation_energy_eV_per_atom": -0.895, "structure_is_by_analogy": true}, {"formula": "Ag3Br4", "space_group": "C2/m", "share_of_atoms": 0.194, "formation_energy_eV_per_atom": -0.397, "structure_is_by_analogy": true}, {"formula": "Br2", "share_of_atoms": 0.056}], "energy_above_that_mixture_meV_per_atom": 62}, "notes_on_the_results": {"notes": ["DFT reaches this structure both by itself and after a learned potential has taken the relaxation's first steps. No distortion of lower symmetry was looked for, except any that an order of spins or orbitals brings, so the crystal may be unstable against one.", "The crystal's relaxation moved far from the starting structure.", "Through its 5 Br, Ag shares edges with 1 Ag and 1 Mo, and a corner with 1 Mo. Through its 6 Br, Mo shares edges with 2 Ag, and corners with 2 Ag. That count leaves out Cs.", "Occupations of the d shells' natural orbitals, out of 1 for each spin, with U = 2.7 eV on Mo: Mo, majority 0.99 × 2, 0.97, 0.40, 0.39 and minority 0.31, 0.30, 0.10 × 2, 0.08.", "The electrons with a U may settle in several states, and this is the lowest that a search found in this cell.", "The band gap is indirect, from the zone-boundary point k = (0.5, 0.5, 0.5) to the zone-boundary point k = (0, 0.5, 0.5). Both edges of the gap belong to the majority spin. The least direct gap within one spin lies at the zone-boundary point k = (0.5, −0.5, 0). Here k is in the reciprocal axes of the conventional cell.", "The gap in r²SCAN+U+rVV10 may be too narrow, but a U on Mo or W can also open a gap in a crystal that is really a metal."]}, "run_times": {"relaxation_and_ground_state": ["The learned potential PET-MAD, first guess at the structure, which DFT may not use (12 atoms): 19 s on 4 vCPUs (Intel Xeon).", "r²SCAN+U+rVV10 single point, 38 runs: from 11 s (12 atoms, 30 k-points, spin-polarised) to 1.7 min (24 atoms, 120 k-points, spin-polarised) on 16 vCPUs (Intel Xeon), summing to 18 min.", "r²SCAN+U+rVV10 single point, 6 runs (12 atoms, 18 k-points, spin-polarised, light settings): 20 to 35 s each on 4 vCPUs (Intel Xeon), summing to 2.9 min.", "r²SCAN+U+rVV10 search for the lowest filling of the orbitals, 3 runs (12 atoms, 8 k-points, spin-polarised, light settings): 58 s to 7.9 min each on 4 vCPUs (Intel Xeon), summing to 14 min.", "r²SCAN+U+rVV10 relaxation, 8 runs (spin-polarised): from 24 s (12 atoms, 48 k-points, 2 steps) to 2.2 min (12 atoms, 240 k-points, 2 steps) on 16 vCPUs (Intel Xeon), summing to 8.1 min.", "r²SCAN+U+rVV10 single point with band energies, 2 runs (12 atoms, 240 k-points, spin-polarised): 1.7 min (bands at 37 k-points) and 2.3 min (bands at 195 k-points) on 16 vCPUs (Intel Xeon).", "Together these used 9.1 vCPU-hours."]}}